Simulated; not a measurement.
{"formula": "MgTi2O5", "space_group": "C2/c", "property": "lattice thermal conductivity", "of": {"temperature_K": 300}, "method": {"name": "the phonons' Boltzmann equation with three-phonon, four-phonon and isotope scattering, and wave-like tunnelling between branches, on forces from r²SCAN", "program": "The DFT code, phono3py 4.13 and FourPhonon 1.3, with our own scripts for the force constants", "known_error": "In our test of r²SCAN near 300 K on 44 crystals that are bonded in three dimensions, it lay typically 13% above single crystals' measured values and 50% above polycrystals', and one in ten was off by a factor of 2."}, "notes": ["The crystal is taken as perfectly ordered, and any mixing of its elements on one kind of site, as in a solid solution, would usually lower the conductivity, and greatly if their masses differ widely.", "The conductivity is a mean over directions, for the perfect lattice as it is at 0 K, whether or not that survives to this temperature.", "The force constants were fitted to the forces in 86 randomly displaced supercells, with Born charges found by perturbation theory with r²SCAN.", "The strongest bonds set the cubic forces' share, which says little of a loosely held atom.", "The carriers' medians are weighted by the heat that each mode carries, and that of the free path needn't be the product of the other two. These medians follow whichever modes still carry the heat, so more scattering can raise them.", "Branches are counted from the lowest at each wavevector.", "The phonons' mesh has 450 wavevectors, and a listed mode's share of the heat is that of all its equivalent wavevectors together. The modes nearest Γ also stand for the longer waves that the mesh misses, so their shares, and those of the lowest frequencies, depend on the mesh.", "Tunnelling between branches is in the conductivity, and is left out of the shares of the heat and of the medians.", "Wavevectors q are in the reciprocal axes of the conventional cell.", "The remaining notes are on the crystal's structure and ground state.", "In a wide-gap oxide of Ti, V, Nb, Ta, Mo or W, the gap in r²SCAN is typically 0 to 15% below the measured edge of absorption, by our tests."], "values": {"conductivity_W_per_m_K": 7.3, "conductivity_by_axis_W_per_m_K": {"a": 7.1, "b": 6.7, "c": 8.3}, "principal_conductivities_W_per_m_K": [6.7, 6.9, 8.3], "isotopically_pure_conductivity_W_per_m_K": 7.3, "conductivity_in_100_nm_grains_W_per_m_K": 5.3, "conductivity_by_axis_within_one_100_nm_grain_W_per_m_K": {"a": 4.9, "b": 4.8, "c": 6.4}, "frequency_below_which_heat_is_carried_in_100_nm_grains_cm-1": {"50%": 115, "90%": 303}, "percent_of_heat_by_the_lowest_three_branches_in_100_nm_grains": 66, "lattice_thermal_diffusivity_mm2_per_s": 2.5, "isochoric_heat_capacity_MJ_per_m3_K": 2.89, "heat_carriers": {"median_free_path_nm": 30, "median_speed_km_per_s": 4.2, "median_lifetime_ps": 5.6, "percent_of_heat_capacity_that_carries_half_the_heat": 0.69}, "frequency_below_which_heat_is_carried_cm-1": {"50%": 92, "90%": 262}, "percent_of_heat_by_frequency_cm-1": {"0 to 50": 18, "50 to 100": 35, "100 to 150": 23, "150 to 200": 9, "200 to 250": 5, "250 to 300": 4, "300 to 350": 2, "350 to 400": 2, "over 400": 3}, "percent_of_heat_by_branch": {"1": 25, "2": 29, "3": 22, "4": 2, "5": 2, "6": 2, "7 to 48": 18}, "modes_that_carry_the_most_heat": [{"branch": 1, "at": "q = (1/5, 0, 0)", "equivalent_wavevectors": 2, "frequency_cm-1": 31, "speed_km_per_s": 4.1, "lifetime_ps": 93, "percent_of_heat": 4.1}, {"branch": 3, "at": "q = (0, 1/9, 0)", "equivalent_wavevectors": 2, "frequency_cm-1": 64, "speed_km_per_s": 8.6, "lifetime_ps": 16, "percent_of_heat": 3.2}, {"branch": 3, "at": "q = (1/5, 1/9, 0)", "equivalent_wavevectors": 4, "frequency_cm-1": 88, "speed_km_per_s": 8.3, "lifetime_ps": 7.8, "percent_of_heat": 2.5}, {"branch": 2, "at": "q = (1/5, 0, 0)", "equivalent_wavevectors": 2, "frequency_cm-1": 33, "speed_km_per_s": 4.7, "lifetime_ps": 42, "percent_of_heat": 2.3}, {"branch": 3, "at": "q = (1/5, 0, 0)", "equivalent_wavevectors": 2, "frequency_cm-1": 63, "speed_km_per_s": 8.6, "lifetime_ps": 12, "percent_of_heat": 2.2}, {"branch": 3, "at": "q = (1/5, 0, −1/5)", "equivalent_wavevectors": 2, "frequency_cm-1": 91, "speed_km_per_s": 8.6, "lifetime_ps": 7.9, "percent_of_heat": 2.1}, {"branch": 3, "at": "q = (0, 0, 1/5)", "equivalent_wavevectors": 2, "frequency_cm-1": 89, "speed_km_per_s": 8.4, "lifetime_ps": 8.2, "percent_of_heat": 2.0}, {"branch": 2, "at": "q = (0, 1/9, 0)", "equivalent_wavevectors": 2, "frequency_cm-1": 35, "speed_km_per_s": 4.8, "lifetime_ps": 32, "percent_of_heat": 2.0}], "heat_capacity_weighted_anharmonic_linewidth_percent_of_frequency": 2.5, "cubic_forces_at_classical_thermal_displacements_percent_of_harmonic": 15, "four_phonon_percent_of_heat_carrying_phonons_scattering": 6, "tunnelling_percent_of_conductivity": 11}, "structure": {"cell": {"a": 10.004, "b": 5.124, "c": 7, "beta": 110.33}, "sites": [["Mg", "4a", 0, 0, 0], ["Ti", "8f", 0.1343, 0.4843, 0.2216], ["O", "4e", 0, 0.2171, 0.25], ["O", "8f", 0.0864, 0.3518, 0.9458], ["O", "8f", 0.1942, 0.173, 0.6638]], "relaxed_in": "r²SCAN", "starting_structure": "a calculated one from the Open Quantum Materials Database"}, "ground_state": {"method": "r²SCAN", "program": "dft", "energy_above_hull_meV_per_atom": 23, "magnetic_order": "none"}, "notes_on_the_results": {"notes": ["The direction of the lowest principal value lies along b.", "The conductivity would be 6% higher without four-phonon scattering, and unchanged in the relaxation-time approximation.", "Our own correction for the longest sound waves, which phono3py's mesh samples poorly, gives 14% of the conductivity.", "The grains' walls are taken to scatter every phonon. The conductivity in grains includes 0.77 W/(m K) of tunnelling, which was calculated again with the walls' scattering added to the modes' widths. The values by axis within one grain include tunnelling.", "Tunnelling isn't calculated again for the mean values without four-phonon scattering and with one isotope of each element, but is held at 0.77 W/(m K).", "By the fitted force constants, the lowest optical mode at Γ is 147 cm⁻¹, moving the atoms mostly along a, with 90% of its kinetic energy on Ti; and the lowest mode of the waves that double the cell, at the zone-boundary point q = (1, 0, 0), is 98 cm⁻¹, moving the atoms mostly along c, with 76% of its kinetic energy on Ti and 15% on O. A mode can be low because its atoms are heavy, so these shares needn't show which atom is held most loosely.", "A separate calculation of its harmonic spectrum, by frozen waves, found no imaginary mode at its own wavevectors.", "The remaining notes are on the crystal's structure and ground state.", "The crystal lies 23 meV per atom above another structure of this formula, one from the Materials Project in space group Cmcm."]}, "run_times": {"this_property": ["Drawing of randomly displaced supercells: 2 s on 4 vCPUs (AMD EPYC).", "r²SCAN single point, 32 runs: from 13 s (48 atoms, 6 k-points) to 23 s (64 atoms, 6 k-points) on 4 vCPUs (AMD EPYC), summing to 9.9 min.", "r²SCAN single point, 58 runs: from 7 s (64 atoms, 2×2×2 k-mesh) to 19 s (80 atoms, 2×2×2 k-mesh) on 16 vCPUs (AMD EPYC), summing to 10 min.", "r²SCAN DFPT permittivity and Born charges with their ground state (16 atoms, 72 k-points, further k-points of its own for the field's response): 12 s on 16 vCPUs (AMD EPYC).", "phono3py and FourPhonon, phonon Boltzmann transport with three-phonon scattering and randomly sampled four-phonon processes, after a fit of force constants to given forces (16 atoms, 450 three-phonon q-points): 8.2 min on 16 vCPUs (AMD EPYC).", "Together these used 5.7 vCPU-hours."]}}